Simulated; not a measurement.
{"formula": "LiHF2", "space_group": "R-3m", "property": "surface energy and band edges", "of": {"face": "(1 0 -1 4)", "termination": "F, with LiH at 0.70 Å beneath it as cut"}, "method": {"name": "r²SCAN on a slab, with HSE06 for the band edges that are marked so", "program": "dft", "known_error": "In our tests on ten faces, ionisation energies were on average 0.4 eV off in HSE06 and 0.8 in r²SCAN, and up to 1.1 and 1.7 too low (MgO), and seven faces' affinities 0.3 and 0.4 eV off on average, and up to 0.9 and 1.2; the surface energy is untested."}, "notes": ["The band edges are the crystal's own, and leave out the face's states in the gap.", "The cut breaks 24.4 Li–F (2.01 Å) bonds per nm², for the two new faces together.", "The slab is bare and stoichiometric. A learned potential (PET-OMat) chose its cut and starting positions, from which r²SCAN relaxed it, with its middle held. A reconstruction may have been missed.", "The remaining notes are on the crystal's structure and ground state.", "The gap of a halide in r²SCAN is typically 25 to 35% too narrow, by our tests."], "caution": "Some of these results are doubtful; see the notes after them.", "values": {"surface_energy_J_per_m2": 0.53, "ionisation_energy_eV": 9.92, "electron_affinity_eV": 0.76, "ionisation_energy_hse06_eV": 11.08, "electron_affinity_hse06_eV": 0.4, "gap_at_face_eV": 8.37, "filled_surface_states_above_valence_top_eV": 0.56, "empty_surface_states_below_conduction_bottom_eV": 0.23, "tensile_surface_stress_averaged_over_directions_N_per_m": -0.5, "outer_atoms_move_out_from_slab_middle_A": {"F": -0.13}}, "structure": {"cell": {"a": 2.959, "c": 13.106}, "sites": [["Li", "3a", 0, 0, 0], ["H", "3b", 0, 0, 0.5], ["F", "6c", 0, 0, 0.4134]], "relaxed_in": "r²SCAN", "starting_structure": "a calculated one from the Materials Project", "slab": {"atoms": 40, "thickness_A": 20.2, "surface_cell": {"a": 2.96, "b": 5.55, "gamma": 90.0}}}, "ground_state": {"method": "r²SCAN", "program": "dft", "energy_above_hull_meV_per_atom": 0, "magnetic_order": "none"}, "notes_on_the_results": {"notes": ["The lowest of the face's empty states lies only 1.00 eV under the vacuum level, and so may reach well outside the face.", "The gap is wider than any in our tests, so the band edges may be off by more than in those."]}, "run_times": {"this_property": ["The learned potential PET-OMat, first guess at the structure, which DFT may not use (4 atoms): 13 s on 4 vCPUs (AMD EPYC).", "The learned potential PET-OMat, screening and relaxations of candidate slabs, 3 runs (at most 128 atoms): from 22 s (1 face) to 3.7 min (12 faces) on 16 vCPUs (Intel Xeon), summing to 4.7 min.", "r²SCAN relaxation in a fixed cell, 6 runs (cell with vacuum): from 10 s (28 atoms, 16 k-points, 4 steps) to 11 s (28 atoms, 18 k-points, 8 steps) on 16 vCPUs (AMD EPYC), summing to 63 s.", "r²SCAN single point, 9 runs: from 5 s (4 atoms, 336 k-points) to 14 s (28 atoms, 28 k-points, cell with vacuum) on 4 vCPUs (AMD EPYC), summing to 81 s.", "r²SCAN single point, 3 runs (cell with vacuum): from 9 s (44 atoms, 20 k-points) to 10 s (40 atoms, 35 k-points) on 16 vCPUs (AMD EPYC), summing to 28 s.", "r²SCAN single point with band energies, 3 runs (cell with vacuum): from 15 s (40 atoms, 35 k-points, bands at 43 k-points) to 16 s (40 atoms, 28 k-points, bands at 43 k-points) on 16 vCPUs (AMD EPYC), summing to 47 s.", "r²SCAN single point with band energies (4 atoms, 196 k-points, bands at 1 k-point): 3 s on 4 vCPUs (AMD EPYC).", "HSE06 single point with band energies (4 atoms, 196 k-points, bands at 1 k-point): 4 s on 16 vCPUs (AMD EPYC).", "HSE06 single point, 3 runs (28 atoms, cell with vacuum): from 13 s (9 k-points) to 18 s (15 k-points) on 16 vCPUs (AMD EPYC), summing to 45 s.", "Together these used 2.2 vCPU-hours.", "These runs were for 3 cuts of its faces together."]}}